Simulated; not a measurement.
{"formula": "CuGaO2", "space_group": "R-3m", "property": "point defect", "of": {"defect": "F on O's site"}, "method": {"name": "HSE06 supercell at one k-point, with the atoms held where r²SCAN left them after a search in PBEsol, and corrected for its size", "program": "VASP 6.6.1, with our DFT code for the band gap and the permittivities, and pydefect 0.10.1 for the correction", "known_error": "Twenty donors' levels were 0.13 eV from measured ones on average, but the eight deeper than 0.1 eV were 0.3 off and the worst 1.2."}, "notes": ["Charges from +1 to −1 were calculated, in a supercell of 80 atoms whose images lie 10.3 Å apart. There, at one mean-value k-point, away from Γ, VASP relaxed nine defect structures with PBEsol, and then, with r²SCAN, the best at each charge that the defect held. A relaxation stops, often at its first step in the second functional, once it is predicted to gain under 4 meV more in the first or 8 meV in the second, and that gain is counted. One that runs out of steps may have up to 50 meV left. The size correction (after Kumagai and Oba) uses a static permittivity of 6.9 to 11.3 by axis.", "Only the nearest neighbours are listed, so longer bonds may be left out.", "The remaining notes are on the crystal's structure and ground state.", "r²SCAN puts Cu's and Ag's filled d levels too high, so such a compound's gap is typically 0.8 to 1.5 eV too narrow, and can close."], "caution": "Some of these results are doubtful; see the notes after them.", "values": {"host_band_gap_eV": 2.45, "stable_charges": [1, 0], "transition_levels": [{"charges": "+1/0", "above_valence_band_eV": 2.38, "below_conduction_band_eV": 0.07, "kind": "shallow donor"}]}, "structure": {"cell": {"a": 2.966, "c": 17.149}, "sites": [["Cu", "3a", 0, 0, 0], ["Ga", "3b", 0, 0, 0.5], ["O", "6c", 0, 0, 0.1079]], "relaxed_in": "r²SCAN", "starting_structure": "a calculated one from the Materials Project"}, "ground_state": {"method": "r²SCAN", "program": "our DFT code", "energy_above_hull_meV_per_atom": 0, "magnetic_order": "none"}, "notes_on_the_results": {"notes": ["VASP then ran HSE06 on two of the defect's structures and on the perfect cell, with the atoms held. Those are the states that were stable in r²SCAN or might become so, and the hybrid hasn't tested any other charge. The valence-band top is the perfect cell's highest level, moved by r²SCAN's step from its k-point to the true top, and the gap of 2.5 eV is HSE06's by our DFT code.", "As the Fermi level rises through the gap, the defect's charge goes from +1 to 0. (+1/0) is shallow: no deeper state of its electron was found, and a hydrogen-like model with a calculated band mass of 0.49 free-electron masses binds it by roughly 0.072 eV. No negative state was found to be stable in the gap.", "Counting from the valence-band top, the study from r²SCAN's energies, in the same gap, has (+1/0) shallow, about 0.072 eV from the conduction-band bottom by a hydrogen-like model.", "At a charge of +1, it has 1 Cu at 1.90 Å and 3 Ga at 2.14 Å, where O had 1 Cu at 1.85 Å and 3 Ga at 1.99 Å.", "In HSE06 some of the charge is in a band at a charge of 0, so that state is left out.", "At a charge of −1 the extra electrons spread widely from each of the search's usual starting structures that settled in PBEsol, whose conduction band lies too low. So four distorted starting structures were relaxed again at a k-point where that band lies 0.83 eV higher. The lowest structure that kept those electrons localised was relaxed in r²SCAN at the usual k-point, and kept them there too.", "These further numbers aren't settled. A state at a charge of 0 isn't counted, since some of the charge is in a band. If it is counted, then by HSE06's own states, at +1 and 0, (+1/0) lies 0.03 eV inside the conduction band. The energy of so spread an electron depends on the cell. At its one k-point, the perfect crystal's lowest empty level lies 0.50 eV above the conduction-band bottom, and the electron gains up to 0.15 eV by exchange with itself.", "A shallow level's depth isn't the hybrid's own, since the model takes its mass and permittivity from the study in r²SCAN. HSE06 often makes so wide a gap too narrow, by a few tenths of an eV or, in the widest, by over 2 eV, so levels may lie further from one edge or both than is given, and one just inside the true gap may be missed."]}, "run_times": {"this_property": ["Our DFT code, r²SCAN single point (4 atoms, 256 k-points): 2 s on 4 vCPUs (AMD EPYC).", "Our DFT code, HSE06 single point with band energies (4 atoms, 432 k-points, bands at 2 k-points): 19 s on 16 vCPUs (AMD EPYC).", "Our DFT code, r²SCAN single point with band energies (4 atoms, 400 k-points, bands at 4 k-points): 3 s on 4 vCPUs (AMD EPYC).", "Our DFT code, r²SCAN DFPT Γ-point phonons, permittivity and Born charges with their ground state (4 atoms, 432 k-points, further k-points of its own for the field's response): 21 s on 4 vCPUs (AMD EPYC).", "pydefect, finite-size charge corrections, 10 runs: 2 to 4 s each on 4 vCPUs, summing to 29 s.", "Its runs, timed or not, include those on the perfect crystal, and the semilocal search for the defect's structures."]}}